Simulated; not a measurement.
{"formula": "Ba3Rh3In2", "space_group": "Pnma", "property": "Bader charges", "method": {"name": "r²SCAN, with Bader's analysis of the density", "program": "our DFT code", "known_error": "In our tests on over 100 crystals, our DFT code's and VASP's mean charges of an element differed by 0.01 e in the median, and by about 0.3 e at most, in perchlorates, where our DFT code's match a calculation with all the electrons."}, "notes": ["Sites are numbered by element in the order of the structure's list, and are given only where an element's atoms differ by 0.05 e or more.", "A Bader charge is not an oxidation state: in a salt it's usually smaller, and in an alloy it also counts how the atoms share the space.", "Our own script averages the atoms' charges, and gives any maximum of the density on a bond between two like atoms of a non-metal or metalloid to those atoms.", "Electrons between the atoms, as in an electride, count as an atom's unless the density has a maximum there."], "structure": {"cell": {"a": 8.742, "b": 15.264, "c": 6.879}, "sites": [["Ba", "4c", 0.0967, 0.25, 0.1142], ["Ba", "8d", 0.0437, 0.6101, 0.3473], ["Rh", "4c", 0.2567, 0.25, 0.5334], ["Rh", "8d", 0.1063, 0.0484, 0.0957], ["In", "8d", 0.1938, 0.5864, 0.8695]], "relaxed_in": "r²SCAN", "starting_structure": "a calculated one from the Alexandria database"}, "values": {"mean_charges_e": {"Ba": 1.14, "Rh": -1.17, "In": 0.05}, "charges_of_unlike_sites_e": {"Ba1": 1.08, "Ba2": 1.17, "Rh1": -1.41, "Rh2": -1.06}, "mean_basin_volumes_Å3": {"Ba": 29.6, "Rh": 29.8, "In": 25.8}}, "ground_state": {"method": "r²SCAN", "program": "our DFT code", "energy_above_hull_meV_per_atom": 28, "magnetic_order": "none"}, "run_times": {"this_property": ["Our DFT code, r²SCAN single point with Bader charges (32 atoms, 108 k-points): 3.6 min on 16 vCPUs (Intel Xeon)."]}}